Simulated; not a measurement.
{"material": "amorphous Zr₀.₉Al₀.₁O₁.₉₅ on 3C-SiC", "family": "amorphous insulators on silicon, germanium and other cubic channels", "design": {"channel": "3C-SiC", "host": "Zr", "guest": "Al", "share": 0.1, "nitrogen": 0}, "what": "one periodic stack of amorphous Zr₀.₉Al₀.₁O₁.₉₅ and 3C-SiC(001), with two interfaces", "formula": "Al2Zr22C60O67Si70", "method": "A stack is periodic, with two abrupt interfaces on 3C-SiC(001), and has no native oxide, interlayer, hydrogen or fixed charge. Both of the channel's faces end in Si. The insulator has just enough extra anions to take the electrons of the faces' cut bonds. The insulator was melted and quenched between the faces by the learned potential PET-MAD, with every mass set to 25 u, under restraints that keep the channel whole, its back bonds free of anions, the anions apart and the film unpolarised. Then r²SCAN relaxed it for up to about eight steps at one k-point, with the channel's inner planes held, and lined up the two sides by the potentials at their atoms. The insulator's edges are medians over 6 cells of the glass alone, which PET-MAD quenched and r²SCAN relaxed. They are from PBE0 with 1/ε∞ of exact exchange, in one snapshot of PET-MAD's zero-point and 300 K vibrations. The channel's edges are HSE06's at r²SCAN's lattice, with the valence edge raised as spin–orbit coupling raises r²SCAN's. The code is our DFT code, but for the channel's lattice and spin–orbit shift and the glass's ε∞, which are VASP's.", "check_against_measurements": {"summary": "This method failed its check, against internal photoemission from one group on 12 channels and photoemission from seven groups on silicon. Between channels, a change in the insulator's conduction edge over the channel's valence edge was 0.68 eV off (root mean square), where 0.5 was allowed and predicting no change gives 0.70. A change of insulator was 0.69 eV off for electrons, against 0.64, and 0.87 for holes, against 0.92. Without silica, both were about twice as far off as predicting no change. Against internal photoemission, the conduction edges of insulators other than silica lay 0.5 eV too low on silicon, on average, and 0.5 eV too high on germanium. Barriers for holes were 0.7 eV too high on average, and Al₂O₃'s and HfO₂'s on silicon 0.9 to 2.3 eV too high. Nine of the alloy channels weren't compared, SiGe among them. The channel's gap, which the barrier for electrons subtracts, is unchecked, as are the density, the permittivity and the bonds.", "properties": {}}, "caveats": ["The potential feels no long-range field, and it sets where the ions near the interface end up, and so the interface's dipole. Melting eight pairs again in r²SCAN moved their mean barriers by up to 0.7 eV, and the standard errors leave that out.", "A stack has a gap if r²SCAN gives it over 0.3 eV at its one k-point. The others are averaged in, and the mean is unsound if they are the majority.", "By our own rule, a cell is partly crystallised if its cations' strongest Bragg peak is over half a perfect crystal's. Glassy ones have 0.15 to 0.4 of it, and some lie between.", "The hybrid's gaps of these glasses can miss those of real films by about 2 eV either way. Silica's is 9.9 eV against a measured 8.9 (Afanas'ev and Stesmans, 2000)."], "this_stack": {"electron_barrier_ev": 1.94, "hole_barrier_ev": 1.484, "r2scan_gap_at_one_k_point_ev": 2.648}, "mean_of_all_stacks": {"electron_barrier_ev": 2.302, "hole_barrier_ev": 1.122, "percent_with_a_gap": 100.0}, "partly_crystallised": false, "strongest_bragg_peak_of_the_cations": 0.411, "mean_atom_of_the_channel_faces": {"bonds_to_insulator_anions": 2.0, "bonds_to_insulator_cations": 0.0, "bonds_along_the_face": 0.0, "share_with_under_four_bonds": 0.0}, "largest_force_left_ev_angstrom": 0.061, "quench_ps": 13.8, "structure_from_learned_potential": {"lattice_angstrom": [[8.708, 4.354, 0.0], [-4.354, 8.708, 0.0], [0.0, 0.0, 28.477]], "sites_fractional": [["Si", 0.9989, 0.9995, 0.4529], ["Si", 0.2754, 0.0907, 0.4587], ["Si", 0.2057, 0.4002, 0.4553], ["Si", 0.499, 0.4997, 0.4585], ["Si", 0.3631, 0.7778, 0.4659], ["Si", 0.7144, 0.9166, 0.4669], ["Si", 0.627, 0.2225, 0.4628], ["Si", 0.9224, 0.3058, 0.4541], ["Si", 0.7914, 0.5997, 0.4574], ["Si", 0.0762, 0.6941, 0.4552], ["C", 0.2515, 0.2465, 0.4197], ["C", 0.3446, 0.9408, 0.4251], ["C", 0.441, 0.649, 0.4228], ["C", 0.5537, 0.3516, 0.4213], ["C", 0.6497, 0.0579, 0.4263], ["C", 0.741, 0.7574, 0.4241], ["C", 0.8511, 0.4522, 0.4194], ["C", 0.9537, 0.1525, 0.4171], ["C", 0.0432, 0.8469, 0.4175], ["C", 0.1467, 0.5484, 0.4192], ["Si", 0.1029, 0.2006, 0.3802], ["Si", 0.1984, 0.8965, 0.3821], ["Si", 0.2976, 0.5997, 0.3818], ["Si", 0.4029, 0.2975, 0.3826], ["Si", 0.4983, 0.9993, 0.3861], ["Si", 0.594, 0.7034, 0.3844], ["Si", 0.701, 0.4007, 0.3815], ["Si", 0.7983, 0.1016, 0.3824], ["Si", 0.8921, 0.7999, 0.3819], ["Si", 0.9993, 0.5, 0.3807], ["C", 0.15, 0.05, 0.344], ["C", 0.45, 0.15, 0.344], ["C", 0.35, 0.45, 0.344], ["C", 0.65, 0.55, 0.344], ["C", 0.55, 0.85, 0.344], ["C", 0.85, 0.95, 0.344], ["C", 0.75, 0.25, 0.344], ["C", 0.05, 0.35, 0.344], ["C", 0.95, 0.65, 0.344], ["C", 0.25, 0.75, 0.344], ["Si", 0.0, 0.0, 0.3058], ["Si", 0.3, 0.1, 0.3058], ["Si", 0.2, 0.4, 0.3058], ["Si", 0.5, 0.5, 0.3058], ["Si", 0.4, 0.8, 0.3058], ["Si", 0.7, 0.9, 0.3058], ["Si", 0.6, 0.2, 0.3058], ["Si", 0.9, 0.3, 0.3058], ["Si", 0.8, 0.6, 0.3058], ["Si", 0.1, 0.7, 0.3058], ["C", 0.25, 0.25, 0.2676], ["C", 0.35, 0.95, 0.2676], ["C", 0.45, 0.65, 0.2676], ["C", 0.55, 0.35, 0.2676], ["C", 0.65, 0.05, 0.2676], ["C", 0.75, 0.75, 0.2676], ["C", 0.85, 0.45, 0.2676], ["C", 0.95, 0.15, 0.2676], ["C", 0.05, 0.85, 0.2676], ["C", 0.15, 0.55, 0.2676], ["Si", 0.1, 0.2, 0.2293], ["Si", 0.2, 0.9, 0.2293], ["Si", 0.3, 0.6, 0.2293], ["Si", 0.4, 0.3, 0.2293], ["Si", 0.5, 1.0, 0.2293], ["Si", 0.6, 0.7, 0.2293], ["Si", 0.7, 0.4, 0.2293], ["Si", 0.8, 0.1, 0.2293], ["Si", 0.9, 0.8, 0.2293], ["Si", 1.0, 0.5, 0.2293], ["C", 0.15, 0.05, 0.1911], ["C", 0.45, 0.15, 0.1911], ["C", 0.35, 0.45, 0.1911], ["C", 0.65, 0.55, 0.1911], ["C", 0.55, 0.85, 0.1911], ["C", 0.85, 0.95, 0.1911], ["C", 0.75, 0.25, 0.1911], ["C", 0.05, 0.35, 0.1911], ["C", 0.95, 0.65, 0.1911], ["C", 0.25, 0.75, 0.1911], ["Si", 0.0, 0.0, 0.1529], ["Si", 0.3, 0.1, 0.1529], ["Si", 0.2, 0.4, 0.1529], ["Si", 0.5, 0.5, 0.1529], ["Si", 0.4, 0.8, 0.1529], ["Si", 0.7, 0.9, 0.1529], ["Si", 0.6, 0.2, 0.1529], ["Si", 0.9, 0.3, 0.1529], ["Si", 0.8, 0.6, 0.1529], ["Si", 0.1, 0.7, 0.1529], ["C", 0.25, 0.25, 0.1147], ["C", 0.35, 0.95, 0.1147], ["C", 0.45, 0.65, 0.1147], ["C", 0.55, 0.35, 0.1147], ["C", 0.65, 0.05, 0.1147], ["C", 0.75, 0.75, 0.1147], ["C", 0.85, 0.45, 0.1147], ["C", 0.95, 0.15, 0.1147], ["C", 0.05, 0.85, 0.1147], ["C", 0.15, 0.55, 0.1147], ["Si", 0.0986, 0.2012, 0.0765], ["Si", 0.205, 0.9006, 0.0754], ["Si", 0.3017, 0.6003, 0.0769], ["Si", 0.3994, 0.2989, 0.0776], ["Si", 0.4951, 0.9993, 0.0754], ["Si", 0.5978, 0.7008, 0.0774], ["Si", 0.7052, 0.3991, 0.0757], ["Si", 0.8019, 0.1025, 0.0763], ["Si", 0.8991, 0.7995, 0.0772], ["Si", 0.9954, 0.4985, 0.0751], ["C", 0.1528, 0.0516, 0.0387], ["C", 0.4467, 0.1513, 0.0377], ["C", 0.3506, 0.4494, 0.0403], ["C", 0.6495, 0.552, 0.0408], ["C", 0.5445, 0.8478, 0.036], ["C", 0.8503, 0.9497, 0.0402], ["C", 0.7575, 0.2508, 0.0348], ["C", 0.0463, 0.3494, 0.0366], ["C", 0.9447, 0.6507, 0.0367], ["C", 0.2565, 0.7483, 0.0353], ["Si", 0.0054, 0.9865, 0.0033], ["Si", 0.2887, 0.1287, 0.999], ["Si", 0.1963, 0.4125, 0.0027], ["Si", 0.5087, 0.4783, 0.005], ["Si", 0.4131, 0.7668, 0.9941], ["Si", 0.6973, 0.913, 0.0029], ["Si", 0.6013, 0.1972, 0.0019], ["Si", 0.9175, 0.2761, 0.9908], ["Si", 0.782, 0.627, 0.9998], ["Si", 0.0991, 0.6987, 0.0015], ["Zr", 0.3439, 0.5317, 0.6478], ["Zr", 0.9485, 0.3951, 0.6335], ["O", 0.2062, 0.7422, 0.4862], ["O", 0.1514, 0.5562, 0.974], ["O", 0.6369, 0.9214, 0.5171], ["O", 0.1176, 0.4801, 0.6699], ["Zr", 0.7004, 0.6079, 0.6273], ["O", 0.96, 0.1111, 0.7941], ["Zr", 0.4008, 0.8092, 0.7684], ["O", 0.2384, 0.6896, 0.6045], ["O", 0.5865, 0.0079, 0.667], ["O", 0.2341, 0.2807, 0.7837], ["O", 0.8153, 0.3281, 0.8447], ["O", 0.3719, 0.1862, 0.6785], ["Zr", 0.6447, 0.9528, 0.589], ["O", 0.0259, 0.8991, 0.567], ["O", 0.407, 0.8093, 0.9385], ["O", 0.1086, 0.9205, 0.8655], ["O", 0.6601, 0.2949, 0.7401], ["O", 0.0546, 0.8443, 0.9743], ["O", 0.8218, 0.515, 0.6819], ["O", 0.55, 0.3398, 0.9744], ["Al", 0.388, 0.7505, 0.5746], ["O", 0.771, 0.2699, 0.6439], ["O", 0.4267, 0.9137, 0.598], ["Zr", 0.0174, 0.9182, 0.721], ["O", 0.3254, 0.3992, 0.599], ["Zr", 0.637, 0.5271, 0.7326], ["O", 0.063, 0.3519, 0.4832], ["Al", 0.6641, 0.8968, 0.7099], ["O", 0.463, 0.6064, 0.9711], ["O", 0.1095, 0.9491, 0.6509], ["Zr", 0.0339, 0.088, 0.5946], ["O", 0.3497, 0.4973, 0.8605], ["Zr", 0.8427, 0.281, 0.7803], ["O", 0.0145, 0.7332, 0.6866], ["Zr", 0.5942, 0.2276, 0.6741], ["Zr", 0.3095, 0.4692, 0.7923], ["O", 0.9719, 0.6186, 0.8706], ["Zr", 0.7397, 0.2658, 0.5645], ["O", 0.9366, 0.6456, 0.4847], ["O", 0.6467, 0.053, 0.974], ["Zr", 0.0408, 0.7536, 0.6129], ["O", 0.3272, 0.4456, 0.7178], ["O", 0.5608, 0.9192, 0.7609], ["Zr", 0.1854, 0.2843, 0.7072], ["O", 0.9589, 0.1182, 0.9731], ["O", 0.0015, 0.3591, 0.7416], ["O", 0.5541, 0.1795, 0.5981], ["O", 0.5704, 0.2605, 0.5154], ["O", 0.4353, 0.7539, 0.516], ["Zr", 0.9746, 0.573, 0.7319], ["O", 0.8053, 0.5148, 0.7724], ["O", 0.6473, 0.547, 0.4845], ["O", 0.7907, 0.2558, 0.4861], ["O", 0.6483, 0.5802, 0.875], ["Zr", 0.3869, 0.2355, 0.5614], ["O", 0.7435, 0.7769, 0.974], ["O", 0.3686, 0.1269, 0.502], ["O", 0.1619, 0.0805, 0.7288], ["O", 0.345, 0.831, 0.6999], ["O", 0.8097, 0.07, 0.5834], ["O", 0.3505, 0.4428, 0.486], ["O", 0.1287, 0.0488, 0.4842], ["O", 0.2428, 0.1169, 0.5902], ["O", 0.9255, 0.3482, 0.9406], ["O", 0.7664, 0.5279, 0.9571], ["O", 0.8296, 0.9698, 0.7118], ["O", 0.2452, 0.2768, 0.9741], ["O", 0.3264, 0.0896, 0.8475], ["Zr", 0.062, 0.7471, 0.8273], ["Zr", 0.8332, 0.4813, 0.8918], ["O", 0.8691, 0.9582, 0.4844], ["O", 0.3054, 0.0343, 0.9544], ["O", 0.929, 0.5867, 0.6018], ["Zr", 0.2979, 0.9443, 0.8916], ["Zr", 0.4676, 0.6359, 0.8899], ["O", 0.1491, 0.5922, 0.7843], ["O", 0.6506, 0.7137, 0.7004], ["O", 0.9428, 0.7661, 0.7725], ["Zr", 0.1629, 0.0861, 0.8029], ["O", 0.7554, 0.8013, 0.6125], ["O", 0.4946, 0.6453, 0.6097], ["O", 0.9553, 0.285, 0.5717], ["Zr", 0.3258, 0.9915, 0.6557], ["O", 0.0555, 0.2192, 0.6541], ["O", 0.3877, 0.7898, 0.8474], ["O", 0.5516, 0.453, 0.669], ["O", 0.7078, 0.4566, 0.5808], ["O", 0.4745, 0.6051, 0.7737], ["O", 0.1948, 0.8805, 0.7809]]}, "structure_after_r2scan": {"lattice_angstrom": [[8.708, 4.354, 0.0], [-4.354, 8.708, 0.0], [0.0, 0.0, 28.477]], "sites_fractional": [["Si", 0.0021, 0.0001, 0.4528], ["Si", 0.2788, 0.0929, 0.4587], ["Si", 0.2075, 0.4011, 0.455], ["Si", 0.5005, 0.5008, 0.4579], ["Si", 0.3663, 0.7782, 0.4655], ["Si", 0.7177, 0.9156, 0.4671], ["Si", 0.6297, 0.2217, 0.4634], ["Si", 0.9251, 0.3064, 0.4533], ["Si", 0.7936, 0.5998, 0.4569], ["Si", 0.0792, 0.6945, 0.4549], ["C", 0.2524, 0.2471, 0.4194], ["C", 0.3467, 0.9418, 0.4252], ["C", 0.443, 0.6499, 0.4223], ["C", 0.555, 0.3504, 0.4217], ["C", 0.6515, 0.0577, 0.4268], ["C", 0.7428, 0.7575, 0.424], ["C", 0.8522, 0.4522, 0.4191], ["C", 0.9556, 0.1524, 0.4169], ["C", 0.0452, 0.8474, 0.4175], ["C", 0.148, 0.5488, 0.4188], ["Si", 0.104, 0.2008, 0.3802], ["Si", 0.1999, 0.8969, 0.3823], ["Si", 0.2986, 0.6002, 0.3818], ["Si", 0.4037, 0.2977, 0.3827], ["Si", 0.4995, 0.9997, 0.3863], ["Si", 0.5954, 0.7036, 0.3843], ["Si", 0.7017, 0.4005, 0.3817], ["Si", 0.7995, 0.1018, 0.3827], ["Si", 0.8936, 0.8005, 0.3821], ["Si", 0.0003, 0.5003, 0.3807], ["C", 0.15, 0.05, 0.344], ["C", 0.45, 0.15, 0.344], ["C", 0.35, 0.45, 0.344], ["C", 0.65, 0.55, 0.344], ["C", 0.55, 0.85, 0.344], ["C", 0.85, 0.95, 0.344], ["C", 0.75, 0.25, 0.344], ["C", 0.05, 0.35, 0.344], ["C", 0.95, 0.65, 0.344], ["C", 0.25, 0.75, 0.344], ["Si", 0.0, 0.0, 0.3058], ["Si", 0.3, 0.1, 0.3058], ["Si", 0.2, 0.4, 0.3058], ["Si", 0.5, 0.5, 0.3058], ["Si", 0.4, 0.8, 0.3058], ["Si", 0.7, 0.9, 0.3058], ["Si", 0.6, 0.2, 0.3058], ["Si", 0.9, 0.3, 0.3058], ["Si", 0.8, 0.6, 0.3058], ["Si", 0.1, 0.7, 0.3058], ["C", 0.25, 0.25, 0.2676], ["C", 0.35, 0.95, 0.2676], ["C", 0.45, 0.65, 0.2676], ["C", 0.55, 0.35, 0.2676], ["C", 0.65, 0.05, 0.2676], ["C", 0.75, 0.75, 0.2676], ["C", 0.85, 0.45, 0.2676], ["C", 0.95, 0.15, 0.2676], ["C", 0.05, 0.85, 0.2676], ["C", 0.15, 0.55, 0.2676], ["Si", 0.1, 0.2, 0.2293], ["Si", 0.2, 0.9, 0.2293], ["Si", 0.3, 0.6, 0.2293], ["Si", 0.4, 0.3, 0.2293], ["Si", 0.5, 1.0, 0.2293], ["Si", 0.6, 0.7, 0.2293], ["Si", 0.7, 0.4, 0.2293], ["Si", 0.8, 0.1, 0.2293], ["Si", 0.9, 0.8, 0.2293], ["Si", 1.0, 0.5, 0.2293], ["C", 0.15, 0.05, 0.1911], ["C", 0.45, 0.15, 0.1911], ["C", 0.35, 0.45, 0.1911], ["C", 0.65, 0.55, 0.1911], ["C", 0.55, 0.85, 0.1911], ["C", 0.85, 0.95, 0.1911], ["C", 0.75, 0.25, 0.1911], ["C", 0.05, 0.35, 0.1911], ["C", 0.95, 0.65, 0.1911], ["C", 0.25, 0.75, 0.1911], ["Si", 0.0, 0.0, 0.1529], ["Si", 0.3, 0.1, 0.1529], ["Si", 0.2, 0.4, 0.1529], ["Si", 0.5, 0.5, 0.1529], ["Si", 0.4, 0.8, 0.1529], ["Si", 0.7, 0.9, 0.1529], ["Si", 0.6, 0.2, 0.1529], ["Si", 0.9, 0.3, 0.1529], ["Si", 0.8, 0.6, 0.1529], ["Si", 0.1, 0.7, 0.1529], ["C", 0.25, 0.25, 0.1147], ["C", 0.35, 0.95, 0.1147], ["C", 0.45, 0.65, 0.1147], ["C", 0.55, 0.35, 0.1147], ["C", 0.65, 0.05, 0.1147], ["C", 0.75, 0.75, 0.1147], ["C", 0.85, 0.45, 0.1147], ["C", 0.95, 0.15, 0.1147], ["C", 0.05, 0.85, 0.1147], ["C", 0.15, 0.55, 0.1147], ["Si", 0.0991, 0.2005, 0.0764], ["Si", 0.2053, 0.9003, 0.0751], ["Si", 0.3023, 0.6001, 0.0765], ["Si", 0.3993, 0.2984, 0.0775], ["Si", 0.4956, 0.9989, 0.0754], ["Si", 0.5986, 0.6998, 0.0771], ["Si", 0.7054, 0.399, 0.0756], ["Si", 0.8024, 0.1021, 0.0761], ["Si", 0.8991, 0.7991, 0.0768], ["Si", 0.9959, 0.4983, 0.0751], ["C", 0.1527, 0.051, 0.0385], ["C", 0.4469, 0.1506, 0.0377], ["C", 0.3506, 0.4485, 0.0402], ["C", 0.6503, 0.5511, 0.0401], ["C", 0.5459, 0.8475, 0.0365], ["C", 0.8508, 0.9495, 0.04], ["C", 0.758, 0.2507, 0.0349], ["C", 0.0473, 0.3489, 0.0371], ["C", 0.9449, 0.6499, 0.0365], ["C", 0.2583, 0.7486, 0.0346], ["Si", 0.0053, 0.9866, 0.003], ["Si", 0.2893, 0.1264, 0.999], ["Si", 0.1967, 0.4108, 0.0026], ["Si", 0.5082, 0.4773, 0.005], ["Si", 0.4176, 0.7681, 0.994], ["Si", 0.6978, 0.9123, 0.003], ["Si", 0.6017, 0.1967, 0.0022], ["Si", 0.9191, 0.2759, 0.9918], ["Si", 0.7828, 0.6254, 0.9988], ["Si", 0.0998, 0.6983, 0.0015], ["Zr", 0.3697, 0.526, 0.6483], ["Zr", 0.971, 0.3871, 0.6341], ["O", 0.2101, 0.7407, 0.4855], ["O", 0.1516, 0.5551, 0.9742], ["O", 0.6447, 0.9181, 0.5182], ["O", 0.1418, 0.4737, 0.6707], ["Zr", 0.7251, 0.6015, 0.6277], ["O", 0.989, 0.1043, 0.7925], ["Zr", 0.421, 0.7962, 0.7681], ["O", 0.2619, 0.6812, 0.605], ["O", 0.6105, 0.0012, 0.6686], ["O", 0.2608, 0.2734, 0.7829], ["O", 0.8412, 0.3254, 0.845], ["O", 0.3967, 0.18, 0.6779], ["Zr", 0.6644, 0.9471, 0.59], ["O", 0.0464, 0.8913, 0.5681], ["O", 0.4289, 0.8122, 0.9382], ["O", 0.1339, 0.9192, 0.8643], ["O", 0.6868, 0.2886, 0.7403], ["O", 0.0542, 0.8436, 0.9745], ["O", 0.8467, 0.5074, 0.6826], ["O", 0.551, 0.3389, 0.9746], ["Al", 0.4096, 0.7453, 0.5749], ["O", 0.7931, 0.262, 0.6439], ["O", 0.4473, 0.9066, 0.5998], ["Zr", 0.0404, 0.9113, 0.7224], ["O", 0.3485, 0.391, 0.6], ["Zr", 0.6649, 0.5201, 0.7328], ["O", 0.0644, 0.3533, 0.4823], ["Al", 0.6859, 0.8887, 0.7113], ["O", 0.4623, 0.6046, 0.9707], ["O", 0.1287, 0.9404, 0.6516], ["Zr", 0.053, 0.0803, 0.5957], ["O", 0.3816, 0.4864, 0.8612], ["Zr", 0.869, 0.2743, 0.7809], ["O", 0.0345, 0.7268, 0.6872], ["Zr", 0.6174, 0.2204, 0.675], ["Zr", 0.3389, 0.4599, 0.7932], ["O", 0.9977, 0.613, 0.8712], ["Zr", 0.759, 0.2592, 0.5644], ["O", 0.939, 0.6456, 0.4838], ["O", 0.647, 0.0527, 0.9744], ["Zr", 0.0653, 0.7456, 0.6139], ["O", 0.3539, 0.4384, 0.7177], ["O", 0.5796, 0.9078, 0.7619], ["Zr", 0.2114, 0.2797, 0.7073], ["O", 0.9586, 0.1187, 0.973], ["O", 0.0283, 0.3528, 0.7424], ["O", 0.5769, 0.1705, 0.5992], ["O", 0.5807, 0.2543, 0.5173], ["O", 0.4405, 0.7545, 0.5152], ["Zr", 0.0022, 0.5665, 0.7328], ["O", 0.8328, 0.5083, 0.7726], ["O", 0.6493, 0.5473, 0.4837], ["O", 0.7957, 0.2566, 0.486], ["O", 0.67, 0.5831, 0.8712], ["Zr", 0.4053, 0.2251, 0.5634], ["O", 0.7428, 0.7765, 0.9739], ["O", 0.3723, 0.1338, 0.5014], ["O", 0.1927, 0.0721, 0.7272], ["O", 0.3676, 0.8182, 0.6994], ["O", 0.8299, 0.063, 0.5828], ["O", 0.3521, 0.4455, 0.4848], ["O", 0.1323, 0.0491, 0.4838], ["O", 0.2624, 0.1049, 0.5918], ["O", 0.9323, 0.3522, 0.9422], ["O", 0.7672, 0.5318, 0.9544], ["O", 0.8514, 0.9609, 0.7138], ["O", 0.2451, 0.2744, 0.9741], ["O", 0.3567, 0.0812, 0.8458], ["Zr", 0.093, 0.7399, 0.8286], ["Zr", 0.8518, 0.4816, 0.8914], ["O", 0.8724, 0.9588, 0.484], ["O", 0.3078, 0.0306, 0.9546], ["O", 0.9516, 0.58, 0.6029], ["Zr", 0.3205, 0.9431, 0.8917], ["Zr", 0.4908, 0.6308, 0.8909], ["O", 0.1805, 0.5855, 0.7848], ["O", 0.6754, 0.7069, 0.7003], ["O", 0.9728, 0.7568, 0.7738], ["Zr", 0.1916, 0.0791, 0.8017], ["O", 0.7759, 0.7945, 0.612], ["O", 0.5188, 0.6386, 0.6087], ["O", 0.9762, 0.2775, 0.5722], ["Zr", 0.3446, 0.9847, 0.6575], ["O", 0.0788, 0.2136, 0.6547], ["O", 0.3945, 0.7748, 0.8475], ["O", 0.5776, 0.4476, 0.6691], ["O", 0.7316, 0.4496, 0.5808], ["O", 0.5008, 0.5959, 0.7734], ["O", 0.2174, 0.8739, 0.7796]]}, "definitions": "The barrier for holes is the channel's valence edge less the insulator's, and that for electrons is the insulator's conduction edge less the channel's. By our own rule, the glass's valence edge passes over one filled level for every 20 anions, which in oxides usually puts it 0.2 to 0.7 eV under the highest, and with nitrogen can put it further. Its conduction edge passes over up to as many empty levels that are spread over fewer than ten atoms.", "run_times": ["r²SCAN and HSE06 on the channel's crystal in our DFT code (8 atoms): 9 s on 16 vCPUs (AMD EPYC).", "melt, quench and vibrations of the glass with PET-MAD, 6 runs (103 atoms): 2,084 to 2,220 s each on 4 vCPUs (AMD EPYC).", "r²SCAN relaxation of the glass in our DFT code, 6 runs (103 atoms): 127 to 911 s each on 16 vCPUs (AMD EPYC, Intel Xeon).", "levels of the glass in our DFT code, once with HSE06 and twice with dielectric-dependent PBE0, 6 runs (103 atoms): 203 to 425 s each on 16 vCPUs (AMD EPYC, Intel Xeon).", "melt and quench of the insulator on the channel with PET-MAD, 10 runs (221 atoms): 503 to 1,249 s each on 16 vCPUs (AMD EPYC, Intel Xeon).", "r²SCAN relaxation of the stack in our DFT code, 10 runs (221 atoms): 75 to 328 s each on 16 vCPUs (AMD EPYC, Intel Xeon)."]}